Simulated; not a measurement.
{"formula": "WMoTe2Se2", "space_group": "P-6m2", "property": "point defect", "of": {"defect": "Te vacancy"}, "method": {"name": "HSE06 supercell at one k-point, with the atoms held where r²SCAN+rVV10 left them after a search in PBEsol, and corrected for its size", "program": "VASP 6.6.1, with our DFT code for the band gap and the permittivities, and pydefect 0.10.1 for the correction", "known_error": "Seven anion vacancies' levels were 0.5 eV from measured ones on average."}, "notes": ["Charges from +2 to −2 were calculated, in a supercell of 54 atoms whose images lie 10.2 Å apart. There, at one mean-value k-point, away from Γ, VASP relaxed nine defect structures with PBEsol, and then, with r²SCAN+rVV10, the best at each charge that the defect held. A relaxation stops, often at its first step in the second functional, once it is predicted to gain under 4 meV more in the first or 8 meV in the second, and that gain is counted. One that runs out of steps may have up to 50 meV left. The size correction (after Kumagai and Oba) uses a static permittivity of 7.5 to 18.2 by axis.", "The remaining notes are on the crystal's structure and ground state.", "Without spin–orbit coupling, a narrow gap in r²SCAN+rVV10 of a compound of Sb, Te, Hg or Tl can be too wide as well as too narrow.", "With spin–orbit coupling a gap in r²SCAN+rVV10 is usually too narrow, so it needn't be nearer the real one than the gap without."], "structure": {"cell": {"a": 3.412, "c": 13.708}, "sites": [["W", "1a", 0, 0, 0], ["Mo", "1d", "1/3", "2/3", 0.5], ["Te", "2g", 0, 0, 0.3655], ["Se", "2h", "1/3", "2/3", 0.1187]], "relaxed_in": "r²SCAN+rVV10", "starting_structure": "a calculated one from the Alexandria database"}, "values": {"host_band_gap_eV": 1.06, "stable_charges": [0], "transition_levels": []}, "ground_state": {"method": "r²SCAN+rVV10", "program": "our DFT code", "energy_above_hull_meV_per_atom": 35, "magnetic_order": "none"}, "notes_on_the_results": {"notes": ["VASP then ran HSE06 on three of the defect's structures and on the perfect cell, with the atoms held. Those are the states that were stable in r²SCAN or might become so, and the hybrid hasn't tested any other charge. The valence-band top is the perfect cell's highest level, moved by r²SCAN's step from its k-point to the true top, and the gap of 1.1 eV is HSE06's by our DFT code. These values leave out spin–orbit coupling, which narrows the ground state's gap by 0.13 eV.", "The defect is neutral at every Fermi level, with no level found in the gap. No positive state was found to be stable in the gap. No negative state was found to be stable in the gap (though the crossing (0/−1) lies only 0.06 eV inside the conduction band).", "Counting from the valence-band top, the study from r²SCAN+rVV10's energies, in the same gap, has no level in the gap.", "At a charge of 0, its 3 nearest Mo (at first 2.70 Å away) move about 0.05 Å inwards."]}, "run_times": {"this_property": ["Our DFT code, r²SCAN single point, 2 runs (6 atoms): 8 s (98 k-points) and 11 s (363 k-points) on 4 vCPUs (AMD EPYC).", "Our DFT code, r²SCAN single point with band energies, 2 runs (6 atoms, 243 k-points): 10 s (bands at 18 k-points) and 21 s (bands at 98 k-points) on 4 vCPUs (AMD EPYC).", "Our DFT code, HSE06 single point with band energies (6 atoms, 128 k-points, bands at 3 k-points): 1.7 min on 16 vCPUs (Intel Xeon).", "Our DFT code, HSE06 single point (6 atoms, 128 k-points): 29 s on 16 vCPUs (AMD EPYC).", "Our DFT code, r²SCAN single point with band energies (6 atoms, 243 k-points, bands at 4 k-points): 10 s on 4 vCPUs (Intel Xeon).", "Our DFT code, r²SCAN DFPT Γ-point phonons, permittivity and Born charges with their ground state (6 atoms, 363 k-points, further k-points of its own for the field's response): 38 s on 16 vCPUs (AMD EPYC).", "pydefect, finite-size charge corrections, 11 runs: 2 to 4 s each on 4 vCPUs, summing to 29 s.", "Its runs, timed or not, include those on the perfect crystal, and the semilocal search for the defect's structures."]}}